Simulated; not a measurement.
{"formula": "BaNiPdGe2", "space_group": "I-4m2", "property": "plasma frequency and Fermi velocity", "method": {"name": "r²SCAN", "program": "The DFT code and BoltzTraP2 26.3.1", "known_error": "In our tests on 28 metals, its plasma frequencies missed the measured ones by 13% in the median and were mostly too high, most of all in the magnets Fe and FeSn, at 1.7 and 2.6 times the measured."}, "notes": ["BoltzTraP2 interpolated the bands from 444 irreducible k-points. The sums over the Fermi surface are at 300 K, without spin–orbit coupling. The plasma frequency is Drude's, unscreened. All electrons are taken to have one mean free path λ, which isn't calculated. Correlations that make electrons heavier are left out."], "structure": {"cell": {"a": 4.321, "c": 11.483}, "sites": [["Ba", "2a", 0, 0, 0], ["Ni", "2c", 0, 0.5, 0.25], ["Pd", "2d", 0, 0.5, 0.75], ["Ge", "4e", 0, 0, 0.3463]], "relaxed_in": "r²SCAN", "starting_structure": "a calculated one from the Alexandria database"}, "values": {"plasma_frequency_eV": 4.55, "rms_fermi_velocity_1e5_m_per_s": 5.56, "resistivity_times_mean_free_path_1e-16_ohm_m2": 13.8, "lowest_plasma_frequency_eV": 3.35, "highest_plasma_frequency_eV": 5.05, "resistivity_times_mean_free_path_along_best_axis_1e-16_ohm_m2": 10.8, "resistivity_times_mean_free_path_along_worst_axis_1e-16_ohm_m2": 32.2}, "ground_state": {"method": "r²SCAN", "program": "dft", "energy_above_hull_meV_per_atom": 63, "magnetic_order": "none"}, "notes_on_the_results": {"notes": ["The plasma frequency is 5.05 eV in the ab plane and 3.35 along c, with a root mean square of 4.55. On their own k-mesh, these sums have 0.55 states per eV and atom at the Fermi level.", "The resistivity times λ is 10.8 × 10⁻¹⁶ Ω m² in the ab plane and 32.2 along c, with a harmonic mean of 13.8."]}, "run_times": {"this_property": ["r²SCAN single point with band energies, 4 runs (5 atoms, 400 k-points): from 20 s (bands at 87 k-points) to 35 s (bands at 320 k-points) on 4 vCPUs, summing to 1.9 min.", "r²SCAN single point with band energies (5 atoms, 400 k-points, bands at 444 k-points): 16 s on 16 vCPUs (AMD EPYC).", "BoltzTraP2, band interpolation and Boltzmann transport, 3 runs (5 atoms, 4 bands): from 6 s (87 irreducible k-points) to 7 s (444 irreducible k-points) on 4 vCPUs (AMD EPYC), summing to 19 s.", "Together these used 13 vCPU-minutes."]}}